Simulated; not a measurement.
{"formula": "TaRh3", "space_group": "Pm-3m", "property": "relaxed structure and ground state", "method": {"name": "r²SCAN0", "program": "dft", "in_general": "The crystal is relaxed with density functional theory in a plane-wave PAW code, using r²SCAN0, a hybrid of r²SCAN with a quarter of exact exchange, with spin. DFT starts from a learned potential's guess (PET-MAD or PET-OMat) where that lies near the starting structure, and from the starting structure too where the guess goes far. A few collinear magnetic orders are tried wherever a moment survives, and the relaxation keeps the starting symmetry unless such an order lowers it. All this is at 0 K, for perfectly ordered crystals, without zero-point energy, spin–orbit coupling, a Hubbard U or long-range dispersion forces. Here r²SCAN relaxes each crystal first and searches its magnetic orders. r²SCAN0 then relaxes it again on a coarser k-mesh, and its energy is corrected to the usual mesh by the change that r²SCAN shows between the two. In HSE06, where we tested it, that leaves an error of about 2 meV per atom in an insulator, and up to 20 in a metal. Where both functionals give a crystal no moments and a gap of over 0.15 eV, and r²SCAN shows that the coarser mesh displaces its structure, that is corrected in the same way."}, "notes": ["r²SCAN0 began from r²SCAN's result, and ran on a coarser k-mesh. Its energy is corrected to the usual mesh by the change that r²SCAN shows between the two, which in a metal leaves it uncertain by 5 to 20 meV per atom."], "caution": "Some of these results are doubtful; see the notes after them.", "structure": {"cell": {"a": 3.835}, "sites": [["Ta", "1a", 0, 0, 0], ["Rh", "3c", 0, 0.5, 0.5]], "relaxed_in": "r²SCAN0", "starting_structure": "a measured one from the Crystallography Open Database", "before_relaxation": {"space_group": "Pm-3m", "cell": {"a": 3.86}, "sites": [["Ta", "1a", 0, 0, 0], ["Rh", "3c", 0, 0.5, 0.5]]}}, "values": {"volume_Å3_per_atom": 14.1, "density_g_per_cm3": 14.42, "formation_energy_eV_per_atom": -0.878, "band_gap_eV": 0.0, "magnetic_order": "none"}, "measured": ["Measured at an unlisted temperature: a = 3.860 Å (Transactions of the American Institute of Mining, Metallurgical and Petroleum Engineers 215, 976, 1959; COD 1537859). The relaxed volume is 1.9% smaller."], "notes_on_the_results": {"notes": ["Relaxed TaRh₃: space group Pm-3m, 4 atoms in the primitive cell, 14.10 Å³ per atom, 14.42 g/cm³", "Neighbours: Ta has 12 Rh at 2.71 Å [cuboctahedron]. Rh has 4 Ta at 2.71 Å and 8 Rh at 2.71 Å [cuboctahedron]. The shortest Ta–Ta distance is 3.83 Å.", "Formation energy: −0.878 eV per atom, from bcc Ta (space group Im-3m) and fcc Rh (space group Fm-3m).", "Magnetism: no moments. r²SCAN gives no moments. A start with parallel high spins in r²SCAN0 ends with a net moment of 0.12 μB per formula unit, on 500 k-points. So faint a moment can come from the mesh, and it was tested on two finer ones. On 864 points it dies away. Held at its first size there, it raises the energy by 1.51 meV per atom. On 1,372 points it shrinks to 0.03 μB, which is too small for us to count, and lowers the energy by 0.02 meV per atom. Held at its first size there, it raises the energy by 1.50 meV per atom. So the state without moments is given. The DFT code warns that on 864 and on 1,372 points the held run is probably on a saddle, so a held moment may lie lower there than is given.", "r²SCAN had relaxed the crystal to 14.42 Å³ per atom.", "Band gap (r²SCAN0): none, so it is a metal."], "on_the_method": {"caveats": ["The DFT code warns that on 864 and on 1,372 points the held run is probably on a saddle, so a held moment may lie lower there than is given."]}}, "run_times": {"this_calculation": ["r²SCAN single point, 10 runs (4 atoms): from 4 s (9×9×9 k-mesh, light settings) to 12 s (3,456 k-points, spin-polarised) on 4 vCPUs, summing to 68 s.", "r²SCAN relaxation, 2 runs (4 atoms): 5 s (686 k-points, 5 steps) and 12 s (3,456 k-points, 4 steps) on 4 vCPUs.", "r²SCAN0 single point, 11 runs (4 atoms): from 54 s (500 k-points) to 11 min (1,372 k-points, spin-polarised) on 16 vCPUs (Intel Xeon), summing to 48 min.", "r²SCAN0 relaxation, 2 runs (4 atoms, 500 k-points, 5 steps): 3.0 min and 3.6 min (spin-polarised) on 16 vCPUs.", "r²SCAN0 single point, with its SCF unconverged (4 atoms, 1,372 k-points, spin-polarised): 71 s on 16 vCPUs (Intel Xeon).", "Together these used 15 vCPU-hours."]}}